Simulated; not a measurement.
{"formula": "Nb2Co2Ga", "space_group": "P4/mbm", "property": "Bader charges", "method": {"name": "r²SCAN, with Bader's analysis of the density", "program": "our DFT code", "known_error": "In our tests on over 100 crystals, our DFT code's and VASP's mean charges of an element differed by 0.01 e in the median, and by about 0.3 e at most, in perchlorates, where our DFT code's match a calculation with all the electrons."}, "notes": ["A Bader charge is not an oxidation state: in a salt it's usually smaller, and in an alloy it also counts how the atoms share the space.", "Our own script averages the atoms' charges, and gives any maximum of the density on a bond between two like atoms of a non-metal or metalloid to those atoms.", "Electrons between the atoms, as in an electride, count as an atom's unless the density has a maximum there.", "The remaining notes are on the crystal's structure and ground state.", "r²SCAN puts the magnetic metals Cr, Fe and Co too low in energy beside many of their compounds, so one that has been made can seem unstable, most of all where that element is among its competing phases.", "r²SCAN can give a metal moments that are too large, or that the real one lacks, and can choose the wrong order."], "values": {"mean_charges_e": {"Nb": 1.08, "Co": -0.94, "Ga": -0.28}, "mean_basin_volumes_Å3": {"Nb": 13.9, "Co": 14.0, "Ga": 16.2}}, "structure": {"cell": {"a": 6.825, "c": 3.094}, "sites": [["Nb", "4g", 0.1718, 0.6718, 0], ["Co", "4h", 0.3709, 0.8709, 0.5], ["Ga", "2b", 0, 0, 0.5]], "relaxed_in": "r²SCAN", "starting_structure": "a calculated one from the Alexandria database"}, "ground_state": {"method": "r²SCAN", "program": "our DFT code", "energy_above_hull_meV_per_atom": 126, "magnetic_order": "antiferromagnetic"}, "run_times": {"this_property": ["Our DFT code, r²SCAN single point with Bader charges, 2 runs (10 atoms, 550 k-points, spin-polarised): 63 to 96 s each on 16 vCPUs (Intel Xeon)."]}}